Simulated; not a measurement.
{"material": "monolayer InSe on Nb(110)", "family": "contacts to monolayer semiconductors", "design": {"channel": "InSe", "contact": "Nb", "face": null}, "system": "monolayer InSe on Nb(110)", "channel": "InSe", "contact": "Nb", "contact_structure": "bcc", "contact_face": "(110)", "method": "One unstrained sheet on a slab of the contact, relaxed in r²SCAN+rVV10 by our DFT code, with 0.1 eV of Gaussian smearing, from a structure that the learned potential PET-MAD had chosen and relaxed. The free sheet's HSE06 band edges, with spin–orbit shifts from r²SCAN in VASP, are placed by the electrostatic potential at the sheet's innermost atoms. The values are the cells' weighted mean.", "check_against_measurements": {"summary": "Against published spectra of 18 monolayers on clean conductors (such as those of Bruix et al.), hole barriers were 0.20 eV off (root mean square, and 0.64 at worst), and the change from one channel to another 0.13 eV off, while three monolayer transistors' electron barriers (Xing et al. and Liu et al.) were 0.16 to 0.63 eV under the calculated ones. The change from one contact to another is much less sure: in those spectra it was 0.23 eV off, no better than predicting no change (0.20), and in devices, mostly of thicker flakes that were calculated as one sheet, it was 0.34 eV off against 0.42, a gain that rests on one laboratory's series, with only 5 of 14 large calculated changes measured at half their size or more. One more measured contact gave no result, as its relaxation didn't settle. A later comparison, with one spectrum each of MoSSe, WSSe, PtTe₂, phosphorene, arsenene and PbI₂ (such as that of Sakano et al.), was worse: their hole barriers were 0.38 eV off (0.73 for phosphorene), and a change of channel 0.41 eV, against 0.73 for predicting none. Beyond those, only the dichalcogenides of Mo and W, PtSe₂, InSe and GaSe were compared. The other properties, the metallic compounds and most of the other contacts weren't.", "properties": {"electron barrier": {"bar": "missed, with an error of 0.23 eV in a change of contact in spectra, against 0.20 for predicting no change, though it met the bar in devices and, over all the spectra, for a change of channel", "least_change_taken_as_resolved": "0.45 eV"}, "hole barrier": {"bar": "missed, with an error of 0.23 eV in a change of contact in spectra, against 0.20 for predicting no change, though it met the bar in devices and, over all the spectra, for a change of channel", "least_change_taken_as_resolved": "0.45 eV"}}, "failed": {"a barrier's change between two contacts, against spectra": "an error in a change of 0.23 eV, against a bar of 0.40 and 0.20 for predicting no change, though it beat that against devices"}}, "limits": "This is an ideal, clean and static contact to an undoped sheet, unlike a metal that is evaporated straight onto one. The free sheet's edges are moved rigidly, which leaves out the contact's screening of the gap and the mixing of their states. Barriers read from transistors can be far lower. Only pure Fe, Co and Ni have spin, and no charge density wave is looked for, though a contact's free top layer can relax into one. The sheet can shift one thin slab's work function by up to about 0.3 eV.", "caution": "Some of these results are doubtful; see the notes after them.", "definitions": "The electron barrier is the sheet's conduction edge less the Fermi level, and the hole barrier the Fermi level less its valence edge. The spacing is between the two facing planes of atoms. The work of separation parts the two without letting either relax.", "free_sheet": {"structure": "GaSe type", "lattice_A": [4.007, 4.007], "ionisation_energy_eV": 6.473, "electron_affinity_eV": 4.061}, "values": {"electron_barrier_eV": 0.955, "hole_barrier_eV": 1.457, "work_function_of_slab_underside_eV": 4.724, "vacuum_level_change_on_adding_sheet_eV": 0.526, "rigid_work_of_separation_J_per_m2": 3.875, "spacing_between_outer_planes_A": 1.986}, "cells": [{"contact_thickness": "4 planes", "contact_strains": [0.0265, -0.0374], "area_A2": 83.44, "weight": 0.5, "values": {"electron_barrier_eV": 0.977, "hole_barrier_eV": 1.435, "work_function_of_slab_underside_eV": 4.733, "vacuum_level_change_on_adding_sheet_eV": 0.552, "rigid_work_of_separation_J_per_m2": 3.948, "spacing_between_outer_planes_A": 1.977}, "largest_force_eV_per_A": 0.033, "structure_from_learned_potential": {"cell_A": [[-8.014, 0.0, 0.0], [2.004, -10.411, 0.0], [0.0, 0.0, 28.968]], "symbols": ["In", "In", "Se", "Se", "In", "In", "Se", "Se", "In", "In", "Se", "Se", "In", "In", "Se", "Se", "In", "In", "Se", "Se", "In", "In", "Se", "Se", "Nb", "Nb", "Nb", "Nb", "Nb", "Nb", "Nb", "Nb", "Nb", "Nb", "Nb", "Nb", "Nb", "Nb", "Nb", "Nb", "Nb", "Nb", "Nb", "Nb", "Nb", "Nb", "Nb", "Nb", "Nb", "Nb", "Nb", "Nb", "Nb", "Nb", "Nb", "Nb", "Nb", "Nb", "Nb", "Nb", "Nb", "Nb", "Nb", "Nb", "Nb", "Nb", "Nb", "Nb"], "positions_A": [[-9.113, -10.099, 20.445], [-9.226, -12.256, 18.147], [-9.104, -7.878, 21.968], [-9.592, -9.954, 16.005], [-11.142, -6.756, 20.802], [-11.362, -6.73, 17.904], [-11.233, -4.397, 21.961], [-10.033, -5.102, 16.066], [-5.144, -10.251, 20.509], [-6.243, -9.764, 17.93], [-5.268, -7.914, 21.755], [-4.517, -8.547, 16.033], [-7.233, -6.654, 20.405], [-8.688, -8.151, 18.162], [-7.174, -4.419, 21.886], [-7.105, -6.597, 15.914], [-9.234, -3.287, 20.678], [-8.327, -3.797, 17.971], [-9.19, -0.924, 21.813], [-8.808, -1.532, 16.128], [-5.172, -3.312, 20.492], [-5.646, -4.886, 18.071], [-5.108, -0.941, 21.696], [-4.756, -3.134, 15.969], [-5.498, -1.818, 13.903], [-2.613, -0.969, 14.114], [0.099, -0.0, 14.065], [-5.745, -4.771, 14.028], [-3.008, -3.797, 14.07], [-0.152, -2.881, 13.945], [-5.796, -7.589, 14.006], [-3.132, -6.651, 14.027], [-0.453, -5.67, 14.026], [-3.179, -9.472, 14.042], [-0.451, -8.513, 14.032], [-6.739, -0.946, 11.652], [-4.007, 0.0, 11.652], [0.729, -9.464, 11.652], [-6.921, -3.786, 11.652], [-4.189, -2.839, 11.652], [-1.457, -1.893, 11.652], [0.911, -6.625, 11.652], [-4.371, -5.679, 11.652], [-1.639, -4.732, 11.652], [-4.554, -8.518, 11.652], [-1.821, -7.572, 11.652], [0.0, 0.0, 9.266], [-3.279, -9.464, 9.266], [-0.546, -8.518, 9.266], [-0.182, -2.839, 9.266], [-5.464, -1.893, 9.266], [-2.732, -0.946, 9.266], [-0.364, -5.679, 9.266], [-5.646, -4.732, 9.266], [-2.914, -3.786, 9.266], [-5.829, -7.572, 9.266], [-3.096, -6.625, 9.266], [0.729, -9.464, 7.0], [-4.554, -8.518, 7.0], [-1.821, -7.572, 7.0], [-1.457, -1.893, 7.0], [-6.739, -0.946, 7.0], [-4.007, 0.0, 7.0], [-1.639, -4.732, 7.0], [-6.921, -3.786, 7.0], [-4.189, -2.839, 7.0], [0.911, -6.625, 7.0], [-4.371, -5.679, 7.0]]}, "structure_after_dft": {"cell_A": [[-8.014, 0.0, 0.0], [2.004, -10.411, 0.0], [0.0, 0.0, 28.968]], "symbols": ["In", "In", "Se", "Se", "In", "In", "Se", "Se", "In", "In", "Se", "Se", "In", "In", "Se", "Se", "In", "In", "Se", "Se", "In", "In", "Se", "Se", "Nb", "Nb", "Nb", "Nb", "Nb", "Nb", "Nb", "Nb", "Nb", "Nb", "Nb", "Nb", "Nb", "Nb", "Nb", "Nb", "Nb", "Nb", "Nb", "Nb", "Nb", "Nb", "Nb", "Nb", "Nb", "Nb", "Nb", "Nb", "Nb", "Nb", "Nb", "Nb", "Nb", "Nb", "Nb", "Nb", "Nb", "Nb", "Nb", "Nb", "Nb", "Nb", "Nb", "Nb"], "positions_A": [[-9.228, -10.005, 20.42], [-9.345, -12.226, 18.279], [-9.161, -7.793, 21.915], [-9.623, -9.952, 15.996], [-11.24, -6.68, 20.801], [-11.142, -6.81, 17.925], [-11.261, -4.292, 21.858], [-10.009, -5.1, 16.029], [-5.186, -10.231, 20.404], [-6.21, -9.81, 17.805], [-5.358, -7.889, 21.674], [-4.51, -8.542, 16.018], [-7.307, -6.608, 20.299], [-8.582, -8.213, 18.063], [-7.246, -4.338, 21.713], [-7.098, -6.616, 15.937], [-9.304, -3.2, 20.457], [-8.154, -3.781, 17.822], [-9.255, -0.878, 21.693], [-8.912, -1.547, 16.112], [-5.219, -3.256, 20.366], [-5.529, -5.043, 17.944], [-5.19, -0.911, 21.663], [-4.68, -3.083, 15.964], [-5.529, -1.818, 13.927], [-2.638, -0.959, 14.09], [0.077, 0.009, 14.104], [-5.712, -4.764, 14.073], [-2.979, -3.783, 14.041], [-0.147, -2.903, 13.99], [-5.801, -7.577, 14.001], [-3.142, -6.648, 14.041], [-0.421, -5.67, 14.018], [-3.206, -9.493, 14.034], [-0.457, -8.509, 14.035], [-6.739, -0.946, 11.666], [-4.007, 0.0, 11.666], [0.729, -9.464, 11.666], [-6.921, -3.786, 11.666], [-4.189, -2.839, 11.666], [-1.457, -1.893, 11.666], [0.911, -6.625, 11.666], [-4.371, -5.679, 11.666], [-1.639, -4.732, 11.666], [-4.554, -8.518, 11.666], [-1.821, -7.572, 11.666], [0.0, 0.0, 9.324], [-3.279, -9.464, 9.324], [-0.546, -8.518, 9.324], [-0.182, -2.839, 9.324], [-5.464, -1.893, 9.324], [-2.732, -0.946, 9.324], [-0.364, -5.679, 9.324], [-5.646, -4.732, 9.324], [-2.914, -3.786, 9.324], [-5.829, -7.572, 9.324], [-3.096, -6.625, 9.324], [0.729, -9.464, 7.06], [-4.554, -8.518, 7.06], [-1.821, -7.572, 7.06], [-1.457, -1.893, 7.06], [-6.739, -0.946, 7.06], [-4.007, 0.0, 7.06], [-1.639, -4.732, 7.06], [-6.921, -3.786, 7.06], [-4.189, -2.839, 7.06], [0.911, -6.625, 7.06], [-4.371, -5.679, 7.06]]}}, {"contact_thickness": "5 planes", "contact_strains": [0.0265, -0.0374], "area_A2": 83.44, "weight": 0.5, "values": {"electron_barrier_eV": 0.934, "hole_barrier_eV": 1.478, "work_function_of_slab_underside_eV": 4.716, "vacuum_level_change_on_adding_sheet_eV": 0.499, "rigid_work_of_separation_J_per_m2": 3.803, "spacing_between_outer_planes_A": 1.996}, "largest_force_eV_per_A": 0.016, "structure_from_learned_potential": {"cell_A": [[-8.014, 0.0, 0.0], [2.004, -10.411, 0.0], [0.0, 0.0, 31.406]], "symbols": ["In", "In", "Se", "Se", "In", "In", "Se", "Se", "In", "In", "Se", "Se", "In", "In", "Se", "Se", "In", "In", "Se", "Se", "In", "In", "Se", "Se", "Nb", "Nb", "Nb", "Nb", "Nb", "Nb", "Nb", "Nb", "Nb", "Nb", "Nb", "Nb", "Nb", "Nb", "Nb", "Nb", "Nb", "Nb", "Nb", "Nb", "Nb", "Nb", "Nb", "Nb", "Nb", "Nb", "Nb", "Nb", "Nb", "Nb", "Nb", "Nb", "Nb", "Nb", "Nb", "Nb", "Nb", "Nb", "Nb", "Nb", "Nb", "Nb", "Nb", "Nb", "Nb", "Nb", "Nb", "Nb", "Nb", "Nb", "Nb", "Nb", "Nb", "Nb", "Nb"], "positions_A": [[-6.597, -11.263, 22.933], [-6.881, -10.415, 20.241], [-6.652, -8.932, 24.225], [-5.084, -9.166, 18.468], [-8.643, -7.656, 22.999], [-8.838, -8.341, 20.241], [-8.723, -5.418, 24.406], [-7.572, -6.741, 18.395], [-2.743, -11.181, 22.879], [-2.55, -12.27, 20.258], [-2.691, -8.893, 24.164], [-2.014, -10.39, 18.251], [-4.73, -7.704, 22.926], [-3.596, -7.667, 20.31], [-4.758, -5.477, 24.355], [-3.858, -5.526, 18.417], [-6.712, -4.336, 23.022], [-7.809, -4.638, 20.383], [-6.655, -1.991, 24.269], [-6.386, -3.118, 18.476], [-2.738, -4.366, 23.058], [-2.57, -3.927, 20.245], [-2.692, -1.923, 24.127], [-1.447, -1.929, 18.274], [-5.379, -1.865, 16.326], [-2.722, -0.949, 16.307], [-0.068, -0.034, 16.318], [-5.577, -4.719, 16.519], [-2.825, -3.803, 16.413], [-0.054, -2.861, 16.386], [-5.894, -7.588, 16.497], [-3.071, -6.677, 16.23], [-0.39, -5.623, 16.227], [-3.399, -9.445, 16.378], [-0.63, -8.5, 16.417], [-6.739, -0.946, 14.012], [-4.007, 0.0, 14.012], [0.729, -9.464, 14.012], [-6.921, -3.786, 14.012], [-4.189, -2.839, 14.012], [-1.457, -1.893, 14.012], [0.911, -6.625, 14.012], [-4.371, -5.679, 14.012], [-1.639, -4.732, 14.012], [-4.554, -8.518, 14.012], [-1.821, -7.572, 14.012], [0.0, 0.0, 11.634], [-3.279, -9.464, 11.634], [-0.546, -8.518, 11.634], [-0.182, -2.839, 11.634], [-5.464, -1.893, 11.634], [-2.732, -0.946, 11.634], [-0.364, -5.679, 11.634], [-5.646, -4.732, 11.634], [-2.914, -3.786, 11.634], [-5.829, -7.572, 11.634], [-3.096, -6.625, 11.634], [0.729, -9.464, 9.257], [-4.554, -8.518, 9.257], [-1.821, -7.572, 9.257], [-1.457, -1.893, 9.257], [-6.739, -0.946, 9.257], [-4.007, 0.0, 9.257], [-1.639, -4.732, 9.257], [-6.921, -3.786, 9.257], [-4.189, -2.839, 9.257], [0.911, -6.625, 9.257], [-4.371, -5.679, 9.257], [-0.546, -8.518, 7.0], [-5.829, -7.572, 7.0], [-3.096, -6.625, 7.0], [-2.732, -0.946, 7.0], [0.0, 0.0, 7.0], [-3.279, -9.464, 7.0], [-2.914, -3.786, 7.0], [-0.182, -2.839, 7.0], [-5.464, -1.893, 7.0], [-0.364, -5.679, 7.0], [-5.646, -4.732, 7.0]]}, "structure_after_dft": {"cell_A": [[-8.014, 0.0, 0.0], [2.004, -10.411, 0.0], [0.0, 0.0, 31.406]], "symbols": ["In", "In", "Se", "Se", "In", "In", "Se", "Se", "In", "In", "Se", "Se", "In", "In", "Se", "Se", "In", "In", "Se", "Se", "In", "In", "Se", "Se", "Nb", "Nb", "Nb", "Nb", "Nb", "Nb", "Nb", "Nb", "Nb", "Nb", "Nb", "Nb", "Nb", "Nb", "Nb", "Nb", "Nb", "Nb", "Nb", "Nb", "Nb", "Nb", "Nb", "Nb", "Nb", "Nb", "Nb", "Nb", "Nb", "Nb", "Nb", "Nb", "Nb", "Nb", "Nb", "Nb", "Nb", "Nb", "Nb", "Nb", "Nb", "Nb", "Nb", "Nb", "Nb", "Nb", "Nb", "Nb", "Nb", "Nb", "Nb", "Nb", "Nb", "Nb", "Nb"], "positions_A": [[-6.62, -11.288, 22.868], [-6.92, -10.366, 20.216], [-6.649, -8.959, 24.177], [-5.079, -9.193, 18.444], [-8.594, -7.597, 22.969], [-8.846, -8.26, 20.214], [-8.732, -5.396, 24.399], [-7.522, -6.74, 18.332], [-2.766, -11.182, 22.776], [-2.548, -12.316, 20.19], [-2.671, -8.891, 24.034], [-2.015, -10.38, 18.24], [-4.765, -7.692, 22.868], [-3.608, -7.651, 20.27], [-4.799, -5.497, 24.342], [-3.929, -5.549, 18.36], [-6.724, -4.342, 22.964], [-7.859, -4.683, 20.349], [-6.66, -1.992, 24.187], [-6.407, -3.122, 18.45], [-2.784, -4.417, 23.034], [-2.616, -3.995, 20.223], [-2.717, -1.939, 24.031], [-1.426, -1.899, 18.258], [-5.356, -1.868, 16.328], [-2.726, -0.948, 16.297], [-0.098, -0.031, 16.318], [-5.616, -4.708, 16.463], [-2.86, -3.803, 16.429], [-0.066, -2.876, 16.364], [-5.85, -7.6, 16.449], [-3.054, -6.693, 16.227], [-0.408, -5.605, 16.218], [-3.388, -9.429, 16.352], [-0.601, -8.499, 16.418], [-6.739, -0.946, 13.996], [-4.007, 0.0, 13.996], [0.729, -9.464, 13.996], [-6.921, -3.786, 13.996], [-4.189, -2.839, 13.996], [-1.457, -1.893, 13.996], [0.911, -6.625, 13.996], [-4.371, -5.679, 13.996], [-1.639, -4.732, 13.996], [-4.554, -8.518, 13.996], [-1.821, -7.572, 13.996], [0.0, 0.0, 11.672], [-3.279, -9.464, 11.672], [-0.546, -8.518, 11.672], [-0.182, -2.839, 11.672], [-5.464, -1.893, 11.672], [-2.732, -0.946, 11.672], [-0.364, -5.679, 11.672], [-5.646, -4.732, 11.672], [-2.914, -3.786, 11.672], [-5.829, -7.572, 11.672], [-3.096, -6.625, 11.672], [0.729, -9.464, 9.303], [-4.554, -8.518, 9.303], [-1.821, -7.572, 9.303], [-1.457, -1.893, 9.303], [-6.739, -0.946, 9.303], [-4.007, 0.0, 9.303], [-1.639, -4.732, 9.303], [-6.921, -3.786, 9.303], [-4.189, -2.839, 9.303], [0.911, -6.625, 9.303], [-4.371, -5.679, 9.303], [-0.546, -8.518, 7.053], [-5.829, -7.572, 7.053], [-3.096, -6.625, 7.053], [-2.732, -0.946, 7.053], [0.0, 0.0, 7.053], [-3.279, -9.464, 7.053], [-2.914, -3.786, 7.053], [-0.182, -2.839, 7.053], [-5.464, -1.893, 7.053], [-0.364, -5.679, 7.053], [-5.646, -4.732, 7.053]]}}], "notes_on_the_results": {"notes": ["a bond in the sheet has changed by over 10%, so the barriers only say where the free sheet's edges would lie"]}, "run_times": ["starting structure from the learned potential PET-MAD, 2 runs (68 to 79 atoms): 116 to 124 s each on 16 vCPUs (AMD EPYC).", "r²SCAN+rVV10 relaxation in our DFT code, 2 runs (68 to 79 atoms): 453 to 1,025 s each on 16 vCPUs (AMD EPYC, Intel Xeon).", "r²SCAN+rVV10 single point in our DFT code, 2 runs (68 to 79 atoms): 77 to 155 s each on 60 vCPUs (AMD EPYC).", "r²SCAN+rVV10 single points on the whole and its two parts in our DFT code, 2 runs (68 to 79 atoms): 150 to 182 s each on 16 vCPUs (AMD EPYC)."]}